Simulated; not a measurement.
{"formula": "TaPd3Zn2", "space_group": "P4/mmm", "property": "Bader charges", "method": {"name": "r²SCAN, with Bader's analysis of the density", "program": "our DFT code", "known_error": "In our tests on over 100 crystals, our DFT code's and VASP's mean charges of an element differed by 0.01 e in the median, and by about 0.3 e at most, in perchlorates, where our DFT code's match a calculation with all the electrons."}, "notes": ["Sites are numbered by element in the order of the structure's list, and are given only where an element's atoms differ by 0.05 e or more.", "A Bader charge is not an oxidation state: in a salt it's usually smaller, and in an alloy it also counts how the atoms share the space.", "Our own script averages the atoms' charges, and gives any maximum of the density on a bond between two like atoms of a non-metal or metalloid to those atoms.", "Electrons between the atoms, as in an electride, count as an atom's unless the density has a maximum there.", "The values leave out spin–orbit coupling."], "structure": {"cell": {"a": 2.862, "c": 10.709}, "sites": [["Ta", "1a", 0, 0, 0], ["Pd", "1d", 0.5, 0.5, 0.5], ["Pd", "2h", 0.5, 0.5, 0.1837], ["Zn", "2g", 0, 0, 0.3428]], "relaxed_in": "r²SCAN", "starting_structure": "a calculated one from the Alexandria database"}, "values": {"mean_charges_e": {"Ta": 1.03, "Pd": -0.64, "Zn": 0.44}, "charges_of_unlike_sites_e": {"Pd1": -0.46, "Pd2": -0.72}, "mean_basin_volumes_Å3": {"Ta": 14.6, "Pd": 16.9, "Zn": 11.3}}, "ground_state": {"method": "r²SCAN", "program": "our DFT code", "energy_above_hull_meV_per_atom": 27, "magnetic_order": "none"}, "run_times": {"this_property": ["Our DFT code, r²SCAN single point with Bader charges (6 atoms, 972 k-points): 19 s on 4 vCPUs (AMD EPYC)."]}}